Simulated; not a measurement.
{"formula": "SrRhB", "space_group": "P4/nmm", "property": "electric field gradients and quadrupole couplings", "method": {"name": "r²SCAN+rVV10", "program": "dft", "known_error": "In our tests on 74 crystals, 83 quadrupole couplings of various elements lay typically 10% from the measured ones, and within 25% four times in five, though small ones can be far off."}, "notes": ["The gradients are for atoms at rest. Vzz is the tensor's principal value of largest size. A coupling is the size of eQVzz/h, for the isotope's tabulated quadrupole moment Q (Stone, IAEA, INDC(NDS)-0833, 2021)."], "caution": "Some of these results are doubtful; see the notes after them.", "values": {"sites": {"Sr": {"Vzz_1e21_V_per_m2": -7.08, "asymmetry": 0.0, "isotope": "87Sr", "quadrupole_coupling_size_MHz": 52.2, "highest_NQR_line_MHz": 8.7}, "Rh": {"Vzz_1e21_V_per_m2": 11.1, "asymmetry": 0.0}, "B": {"Vzz_1e21_V_per_m2": 0.71, "asymmetry": 0.0, "Vzz_axis": "along c", "isotope": "11B", "quadrupole_coupling_size_MHz": 0.696, "highest_NQR_line_MHz": 0.348}}}, "structure": {"origin_choice": 2, "cell": {"a": 3.875, "c": 8.785}, "sites": [["Sr", "2c", 0.25, 0.25, 0.2906], ["Rh", "2a", 0.75, 0.25, 0], ["B", "2c", 0.25, 0.25, 0.9026]], "relaxed_in": "r²SCAN+rVV10", "starting_structure": "a calculated one from the Alexandria database"}, "ground_state": {"method": "r²SCAN+rVV10", "program": "dft", "energy_above_hull_meV_per_atom": 34, "magnetic_order": "none"}, "notes_on_the_results": {"notes": ["By Löwdin's projections, B's p orbital along the axis of Vzz holds 0.82 electrons, and the two across it 0.83 each on average. These counts move charge from anions to cations, so they compare only between sites with like neighbours, and to about 0.03 electron. In our tests an imbalance of under 0.2 electron followed the gradient poorly.", "At Sr and Rh, a coarser mesh of k-points may change the gradient by up to a quarter, or by 0.04 × 10²¹ V/m² where it is small."]}, "run_times": {"this_property": ["r²SCAN+rVV10 single point with electric field gradients (6 atoms, 2,904 k-points): 10 s on 16 vCPUs (AMD EPYC).", "r²SCAN+rVV10 single point with electric field gradients (6 atoms, 1,440 k-points): 20 s on 4 vCPUs (AMD EPYC).", "r²SCAN+rVV10 single point (6 atoms, 648 k-points): 15 s on 4 vCPUs (AMD EPYC).", "Together these used 5.0 vCPU-minutes."]}}